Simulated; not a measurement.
{"formula": "Cu2NiO3", "space_group": "Pmmn", "property": "band gap and magnetic moments under pressure", "method": {"name": "r²SCAN+U (U = 2.4 eV on Ni), from cells of slightly less and more volume with the shape and atoms relaxed, at 0 K", "program": "dft", "known_error": "In our tests of r²SCAN on nine mostly stiff crystals without moments, the gap's dE/d ln V was on average 1.0 eV from the measured one and its dE/dP 7 meV per GPa, though a soft crystal's error per GPa can be many times that, and those tests say nothing of a magnet's slopes."}, "notes": ["The remaining notes are on the crystal's structure and ground state.", "r²SCAN binds monovalent Cu in oxides too weakly against divalent Cu and the metal, by about 0.1 eV for each Cu atom in our test against measurement. So it makes Cu₂O unstable against CuO and Cu, though the real one is stable.", "r²SCAN+U can choose the wrong magnetic order, or give one to a crystal that really has none."], "caution": "Some of these results are doubtful; see the notes after them.", "values": {"gap_slope_with_pressure_meV_per_GPa": null, "gap_slope_with_log_volume_eV": null, "least_direct_gap_slope_with_log_volume_eV": 0.04, "log_moment_slope_with_log_volume": 0.12, "hydrostatic_bulk_modulus_GPa": 116}, "structure": {"origin_choice": 2, "cell": {"a": 3.996, "b": 9.348, "c": 3.156}, "sites": [["Cu", "4e", 0.25, 0.5868, 0.1704], ["Ni", "2a", 0.25, 0.25, 0.3691], ["O", "2b", 0.25, 0.75, 0.5341], ["O", "4e", 0.25, 0.0968, 0.8833]], "relaxed_in": "r²SCAN+U (U = 2.4 eV on Ni)", "starting_structure": "a calculated one from the Open Quantum Materials Database"}, "ground_state": {"method": "r²SCAN+U", "program": "dft", "energy_above_hull_meV_per_atom": 47, "band_gap_eV": 1.23, "magnetic_order": "antiferromagnetic"}, "notes_on_the_results": {"notes": ["With 2% less and more volume (steps of 0.02 in ln V), and the shape and atoms relaxed, in the same magnetic order, the pressure changes by +2.45 and −2.21 GPa, which is a bulk modulus of 116 GPa. Each 1% of volume changes a by 0.07%, b by 0.41% and c by 0.52%.", "The r²SCAN+U gap changes by −17 meV when squeezed and by +4 meV when stretched. Those make no single slope, as the top of the valence bands moves to another k-point when stretched. The squeezed side alone gives a dE/d ln V of 0.86 eV and the stretched side 0.19, and neither counts as a result.", "The least direct gap changes by −3 meV when squeezed and by −2 meV when stretched, so its dE/d ln V is 0.04 eV and its dE/dP is −0.4 meV per GPa. The two sides differ, so that slope is rough.", "The integral of the spin density's size, which is 0.55 μB per atom, changes by −0.23% when squeezed and by +0.24% when stretched, so d ln m/d ln V is 0.12.", "A slope of under 1 eV in the volume is within the method's error, so even its sign is unsure.", "The remaining notes are on the crystal's structure and ground state.", "The crystal has moments on Cu, which has no U, and in our tests on such compounds the gap in r²SCAN+U was typically a third of HSE06's."]}, "run_times": {"this_property": ["r²SCAN+U relaxation in a fixed cell, 7 runs (24 atoms, 162 k-points, spin-polarised): from 28 s (4 steps) to 50 s (5 steps) on 16 vCPUs (AMD EPYC), summing to 4.3 min.", "r²SCAN+U single point with band energies, 3 runs (24 atoms, 162 k-points, spin-polarised): from 29 s (bands at 72 k-points) to 35 s (bands at 84 k-points) on 16 vCPUs (AMD EPYC), summing to 99 s.", "Together these used 96 vCPU-minutes."]}}